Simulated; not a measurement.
{"formula": "Sr3Mg4Pt4", "space_group": "Immm", "property": "relaxed structure and formation energy", "method": {"name": "r²SCAN", "program": "our DFT code", "known_error": "On alloys and other crystals with few anions or none in our tests, it missed measured formation enthalpies by 0.05 eV per atom and volumes by 1.5% on average. Its competing phases and elements may have used any of our builds. Put on one zero, their energies agreed within 0.13 meV per atom in nine of ten, but about one magnetic run in fifty ended in another state."}, "notes": ["A learned potential took the relaxation's first steps, and DFT finished it. No distortion of lower symmetry was looked for, except any that an order of spins or orbitals brings, so the crystal may be unstable against one.", "The values with spin–orbit coupling rest on a further run, with no atom moved. All the others leave it out. In our tests on six compounds, our DFT code and VASP differed by 0.01 eV per atom on average in the coupling's effect on the formation energy.", "The hull is built from a list of measured and predicted phases of these elements, in the same method. Most of those were relaxed by a learned potential and then loosely by DFT, which in a few left the potential's cell as it was.", "In our tests the cohesive energies of 22 transition metals missed by 0.4 eV per atom on average, and a compound carries its elements' errors in proportion.", "The states at the Fermi level are averaged over about 0.1 eV.", "A label such as Sr1 counts that element's sites, in the structure's order.", "The formation energy is relative to fcc Sr (ferromagnetic in r²SCAN, unlike the real metal; the moments lower that metal by about 8 meV per Sr atom), hcp Mg and fcc Pt.", "Our list of phases has no other structure of this formula, so none was compared."], "values": {"formation_energy_eV_per_atom": -0.788, "energy_above_hull_meV_per_atom": 35, "cohesive_energy_eV_per_atom": 3.97, "band_gap_eV": 0.0, "states_at_fermi_level_per_eV_per_atom": 0.34, "unenhanced_sommerfeld_coefficient_mJ_per_K2_per_mol_of_atoms": 0.79, "density_g_per_cm3": 7.55, "volume_Å3_per_atom": 22.82, "magnetic_order": "none", "formation_energy_with_spin_orbit_eV_per_atom": -0.748, "band_gap_with_spin_orbit_eV": 0.0, "states_at_fermi_level_with_spin_orbit_per_eV_per_atom": 0.32, "dimensions_of_bonding": 3, "is_polar": false, "nearest_neighbours_Å": {"Mg–Pt": 2.75, "Sr–Pt": 3.13}, "neighbours": {"Sr1": "6 Pt (2 at 3.27 and 4 at 3.32 Å) and 8 Mg at 3.70 Å", "Sr2": "6 Pt (4 at 3.13 and 2 at 3.21 Å), 6 Mg (4 at 3.34 and 2 at 3.40 Å) and 1 Sr at 3.48 Å", "Mg": "4 Pt (3 at 2.75 and 1 at 2.82 Å), 3 Mg (1 at 3.02 and 2 at 3.24 Å) and 5 Sr (2 at 3.34, 1 at 3.40 and 2 at 3.70 Å)", "Pt1": "2 Mg at 2.75 Å, 1 Pt at 2.80 Å and 6 Sr (4 at 3.13 and 2 at 3.32 Å)", "Pt2": "6 Mg (4 at 2.75 and 2 at 2.82 Å) and 3 Sr (2 at 3.21 and 1 at 3.27 Å)"}, "lowest_mixture_of_other_formulas": [{"formula": "SrMgPt", "space_group": "P4/nmm", "share_of_atoms": 0.545, "formation_energy_eV_per_atom": -0.798, "structure_is_from": "OQMD"}, {"formula": "SrMg2Pt2", "space_group": "I4/mmm", "share_of_atoms": 0.455, "formation_energy_eV_per_atom": -0.853, "structure_is_from": "OQMD"}], "energy_above_that_mixture_meV_per_atom": 35}, "structure": {"cell": {"a": 4.39, "b": 7.779, "c": 14.699}, "sites": [["Sr", "2a", 0, 0, 0], ["Sr", "4j", 0.5, 0, 0.3816], ["Mg", "8l", 0, 0.3061, 0.3254], ["Pt", "4h", 0, 0.1802, 0.5], ["Pt", "4i", 0, 0, 0.2223]], "relaxed_in": "r²SCAN", "before_relaxation": {"source": "a calculated one from the Alexandria database", "space_group": "Immm", "cell": {"a": 4.392, "b": 7.851, "c": 14.811}, "sites": [["Sr", "2a", 0, 0, 0], ["Sr", "4j", 0.5, 0, 0.3812], ["Mg", "8l", 0, 0.3061, 0.3256], ["Pt", "4h", 0, 0.182, 0.5], ["Pt", "4i", 0, 0, 0.2219]]}}, "notes_on_the_results": {"notes": ["No lower state came from starting with parallel spins."]}, "run_times": {"relaxation_and_ground_state": ["The learned potential PET-MAD, first guess at the structure, which DFT may not use (11 atoms): 14 s on 4 vCPUs (AMD EPYC).", "Our DFT code, r²SCAN single point, 5 runs (11 atoms): from 12 s (135 k-points, light settings) to 28 s (384 k-points) on 4 vCPUs (AMD EPYC), summing to 96 s.", "Our DFT code, r²SCAN relaxation (11 atoms, 160 k-points, 5 steps): 9 s on 16 vCPUs (AMD EPYC).", "Our DFT code, r²SCAN single point with band energies (11 atoms, 192 k-points, bands at 175 k-points): 12 s on 16 vCPUs (AMD EPYC).", "Our DFT code, r²SCAN single point with density of states (11 atoms, 80 k-points, 640-point k-mesh for the density of states): 9 s on 16 vCPUs (AMD EPYC).", "Our DFT code, r²SCAN+SOC single point with density of states (11 atoms, 80 k-points, 640-point k-mesh for the density of states): 32 s on 16 vCPUs (AMD EPYC).", "Together these used 24 vCPU-minutes."]}}